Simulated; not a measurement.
{"formula": "BaSn3Te4", "space_group": "Cmmm", "property": "infrared spectrum", "method": {"name": "r²SCAN+rVV10, from the harmonic vibrations at Γ and the Born charges, with the response to a field in r²SCAN", "program": "dft", "known_error": "In our tests of r²SCAN on 200 measured infrared and Raman lines of 41 crystals, half of the frequencies were within 1.6% and nine in ten within 7%, soft ones worst, but no intensity was compared with a measurement."}, "notes": ["By symmetry, the optical modes are 2Ag + 2B1g + B2g + B3g, seen in Raman spectra alone; 4B1u + 5B2u + 5B3u, seen in infrared spectra alone; and Au, seen in neither.", "Only a few kinds of bond are examined in naming a mode's motion, so it may also stretch others.", "The lines are at their harmonic, transverse frequencies, and a negative one is imaginary. Stability away from Γ wasn't calculated. Intensities are areas, averaged over directions and for a mole of the formula as it's written. A relative one has the largest as 100, and is null where symmetry forbids the line. Brackets give the direction of the field that is absorbed. Only the main shares of the kinetic energy are given.", "The remaining notes are on the crystal's structure and ground state.", "The ground state's two gaps alone don't show whether spin–orbit coupling has inverted the bands.", "With spin–orbit coupling a gap in r²SCAN+rVV10 is usually too narrow, unless the bands are inverted, so it needn't be nearer the real one than the gap without."], "caution": "Some of these results are doubtful; see the notes after them.", "structure": {"cell": {"a": 9.276, "b": 13.056, "c": 4.595}, "sites": [["Ba", "2a", 0, 0, 0], ["Sn", "2b", 0.5, 0, 0], ["Sn", "4f", 0.25, 0.25, 0.5], ["Te", "4h", 0.2671, 0, 0.5], ["Te", "4i", 0, 0.2589, 0]], "relaxed_in": "r²SCAN+rVV10", "starting_structure": "a calculated one from the Alexandria database"}, "values": {"infrared_active_lines": 14, "strongest_line_cm-1": null, "as_calculated_for_the_unstable_structure": {"strongest_line_cm-1": null, "its_intensity_km_per_mol": null, "total_intensity_km_per_mol": 5253, "highest_polar_longitudinal_frequency_cm-1": 140, "lines": [{"frequency_cm-1": -65, "symmetry": "B3u (∥ a)", "relative_intensity": 100, "raman_active": false, "kinetic_energy": "Sn 57%, Te 43%"}, {"frequency_cm-1": -63, "symmetry": "B2u (∥ b)", "relative_intensity": 85, "raman_active": false, "kinetic_energy": "Sn 59%, Te 41%"}, {"frequency_cm-1": -60, "symmetry": "B1u (∥ c)", "relative_intensity": 94, "raman_active": false, "kinetic_energy": "Sn 58%, Te 42%"}, {"frequency_cm-1": 35, "symmetry": "B3u (∥ a)", "relative_intensity": 0, "raman_active": false, "kinetic_energy": "Te 55%, Sn 26%, Ba 19%"}, {"frequency_cm-1": 36, "symmetry": "B1u (∥ c)", "relative_intensity": 0, "raman_active": false, "kinetic_energy": "Te 55%, Sn 27%, Ba 18%"}, {"frequency_cm-1": 50, "symmetry": "B2u (∥ b)", "relative_intensity": 0, "raman_active": false, "kinetic_energy": "Te 53%, Ba 27%, Sn 21%"}, {"frequency_cm-1": 58, "symmetry": "Au", "relative_intensity": null, "raman_active": false, "kinetic_energy": "Sn 100%"}, {"frequency_cm-1": 59, "symmetry": "B3u (∥ a)", "relative_intensity": 2, "raman_active": false, "kinetic_energy": "Sn 97%"}, {"frequency_cm-1": 64, "symmetry": "B2u (∥ b)", "relative_intensity": 8, "raman_active": false, "kinetic_energy": "Sn 92%"}, {"frequency_cm-1": 65, "symmetry": "B1u (∥ c)", "relative_intensity": 12, "raman_active": false, "kinetic_energy": "Sn 75%, Ba 22%"}, {"frequency_cm-1": 76, "symmetry": "B1g", "relative_intensity": null, "raman_active": true, "kinetic_energy": "Te 100%"}, {"frequency_cm-1": 81, "symmetry": "B3g", "relative_intensity": null, "raman_active": true, "kinetic_energy": "Te 100%"}, {"frequency_cm-1": 90, "symmetry": "B1g", "relative_intensity": null, "raman_active": true, "kinetic_energy": "Te 100%"}, {"frequency_cm-1": 106, "symmetry": "B2g", "relative_intensity": null, "raman_active": true, "kinetic_energy": "Te 100%"}, {"frequency_cm-1": 110, "symmetry": "Ag", "relative_intensity": null, "raman_active": true, "kinetic_energy": "Te 100%", "motion": "stretches Ba–Te"}, {"frequency_cm-1": 113, "symmetry": "B1u (∥ c)", "relative_intensity": 20, "raman_active": false, "kinetic_energy": "Te 49%, Ba 46%", "motion": "stretches Ba–Te"}, {"frequency_cm-1": 117, "symmetry": "B2u (∥ b)", "relative_intensity": 1, "raman_active": false, "kinetic_energy": "Sn 87%"}, {"frequency_cm-1": 118, "symmetry": "Ag", "relative_intensity": null, "raman_active": true, "kinetic_energy": "Te 100%", "motion": "stretches Ba–Te"}, {"frequency_cm-1": 119, "symmetry": "B3u (∥ a)", "relative_intensity": 19, "raman_active": false, "kinetic_energy": "Te 50%, Ba 41%", "motion": "stretches Ba–Te"}, {"frequency_cm-1": 119, "symmetry": "B2u (∥ b)", "relative_intensity": 20, "raman_active": false, "kinetic_energy": "Te 51%, Ba 43%", "motion": "stretches Ba–Te"}, {"frequency_cm-1": 123, "symmetry": "B3u (∥ a)", "relative_intensity": 0, "raman_active": false, "kinetic_energy": "Sn 75%, Ba 24%"}]}}, "ground_state": {"method": "r²SCAN+rVV10", "program": "dft", "energy_above_hull_meV_per_atom": 63, "magnetic_order": "none"}, "notes_on_the_results": {"notes": ["The mode at 65i cm⁻¹ would give the strongest line if its frequency were real. The second strongest line, at 60i cm⁻¹, is 94% as strong as the strongest, so a small error could make them change places. No line or strength counts as a value, since the structure is unstable.", "The Born charges, as means over directions and each element's atoms, are 2.08 for Ba, 5.87 for Sn and −4.92 for Te. A line's dipole needn't follow from the mean Born charges, since their principal values run from 1.67 to 2.66 for Ba, from 3.02 to 8.09 for Sn and from −6.57 to −3.24 for Te.", "An imaginary frequency means that in r²SCAN+rVV10 the crystal would distort along that vibration. Moving the atoms along the vibration at 65i cm⁻¹ would lower the space group to Amm2.", "Spin–orbit coupling may invert the bands, and these values, which leave it out, could then be far off.", "The remaining notes are on the crystal's structure and ground state.", "In r²SCAN+rVV10, a gap as narrow as this crystal's is often half the real one, or less."]}, "run_times": {"this_property": ["r²SCAN+rVV10 finite-difference Γ-point phonons with their ground state (8 atoms, 128 k-points): 1.9 min on 16 vCPUs (Intel Xeon).", "r²SCAN DFPT permittivity and Born charges with their ground state (8 atoms, 128 k-points, 686-point k-mesh for the density and further k-points of its own for the field's response): 5.6 min on 16 vCPUs (AMD EPYC).", "Together these used 2.0 vCPU-hours."]}}